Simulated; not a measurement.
{"formula": "Sc5Te2", "space_group": "Cmcm", "property": "magnetic ground state among collinear orders", "method": {"name": "r²SCAN", "program": "dft", "known_error": "On metals with no moment on V to Ni or in an f shell in our tests, it told rightly whether a magnet has a net moment or is an antiferromagnet in 4 of 7, gave moments to 7 of 18 that have no magnetic order, and made weak magnets' moments several times too large. Its competing phases and elements may have used one too. Put on one zero, their energies agreed within 0.13 meV per atom in nine of ten, but about one magnetic run in fifty ended in another state."}, "notes": ["The moments are spins alone, and a site's is that within a sphere whose radius is about 0.4 of its atom's shortest bond.", "A label such as Sc1 counts that element's sites, in the structure's order.", "The values with spin–orbit coupling rest on a further run, with no atom moved and the spins started along c. All the others leave it out.", "The polarisation is averaged over about 0.1 eV.", "r²SCAN can give a metal moments that are too large, or that the real one lacks, and can choose the wrong order."], "caution": "Some of these results are doubtful; see the notes after them.", "structure": {"cell": {"a": 4.194, "b": 36.969, "c": 4.165}, "sites": [["Sc", "4c", 0, 0.0326, 0.25], ["Sc", "4c", 0, 0.2499, 0.25], ["Sc", "4c", 0, 0.4654, 0.25], ["Sc", "4c", 0, 0.612, 0.25], ["Sc", "4c", 0, 0.8267, 0.25], ["Te", "4c", 0, 0.6907, 0.25], ["Te", "4c", 0, 0.9059, 0.25]], "relaxed_in": "r²SCAN", "starting_structure": "a calculated one from the Alexandria database"}, "values": {"magnetic_order": "ferromagnetic", "kind_of_order_is_decided_in_this_method": false, "net_moment_μB_per_formula_unit": 1.13, "magnetisation_T": 0.082, "site_moments_μB": {"Sc1": 0.16, "Sc2": 0.47, "Sc3": 0.16}, "spin_polarisation_at_fermi_level_percent": 5, "with_spin_orbit": {"sizes_of_spin_moments_μB": {"Sc": {"from": 0.0, "to": 0.47}}, "net_spin_moment_μB_per_formula_unit": 1.13}, "without_it_on_the_same_k_points": {"sizes_of_spin_moments_μB": {"Sc": {"from": 0.0, "to": 0.47}}, "net_spin_moment_μB_per_formula_unit": 1.13}, "list_of_orders": [{"order": "parallel spins", "energy_meV_per_magnetic_atom": 0}, {"order": "spins opposed in none of the Sc2–Sc2 pairs at 2.96 Å, none of the Sc1–Sc1 pairs at 4.19 Å and half of the Sc2–Sc3 pairs at 7.97 Å", "energy_meV_per_magnetic_atom": 0.1}, {"order": "spins opposed in none of the Sc2–Sc2 pairs at 2.96 Å, none of the Sc1–Sc1 pairs at 4.19 Å and all of the Sc2–Sc3 pairs at 7.97 Å (0.2 to 0.5 μB on only 5/6 of the Sc)", "energy_meV_per_magnetic_atom": 21}]}, "ground_state": {"method": "r²SCAN", "program": "dft", "energy_above_hull_meV_per_atom": 47}, "notes_on_the_results": {"notes": ["By their coarse meshes of k-points, the list's energies can be several meV off.", "The magnetic order is undecided, since the lowest states are too close to rank with confidence. One of them has a net moment of 0.5 μB per formula unit, and the values are for another.", "This is the lowest state found from ten collinear starts. The list's distances and energies, per magnetic atom, are from rougher runs with fewer k-points, on the structure relaxed from parallel spins. With the full k-points, and relaxed only where that promised a gain, the best other state lies 0.4 meV per magnetic atom higher. The list leaves out further states, from +22 up. The atoms that count as magnetic here are 1/5 of the Sc."]}}